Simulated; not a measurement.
{"formula": "PbUHfO6", "space_group": "P-31c", "property": "relaxed structure and formation energy", "method": {"name": "r²SCAN", "program": "dft", "known_error": "On compounds of Pa to Cm in our tests, with or without rVV10, it missed over 50 measured formation enthalpies by 0.07 to 0.08 eV per atom and 147 volumes by 2.2% on average. Its competing phases and elements may have used any of our builds. Put on one zero, their energies agreed within 0.13 meV per atom in nine of ten, but about one magnetic run in fifty ended in another state."}, "notes": ["A learned potential took the relaxation's first steps, and DFT finished it. No distortion of lower symmetry was looked for, except any that an order of spins or orbitals brings, so the crystal may be unstable against one.", "The values with spin–orbit coupling rest on a further run, with no atom moved. All the others leave it out. With Pa to Cm we haven't tested the coupling's effect on the formation energy against measurement, and it can differ much between functionals and between programs.", "The hull is built from a list of measured and predicted phases of these elements, in the same method. Most of those were relaxed by a learned potential and then loosely by DFT, which in a few left the potential's cell as it was.", "In our tests the cohesive energies of 22 transition metals missed by 0.4 eV per atom on average, and a compound carries its elements' errors in proportion.", "In our tests the cohesive energies of Th to Cm missed by up to 1 eV per atom.", "Without spin–orbit coupling, which lowers free atoms of Tl, Pb, Bi and Po, the cohesive energy is too high.", "Our list of phases has no other structure of this formula, so none was compared.", "Uranium has no stable isotope, so this crystal is radioactive.", "Where empty 5f levels set the gap, that in r²SCAN can be far narrower than a hybrid functional's, and we haven't tested it against measurement.", "With spin–orbit coupling a gap in r²SCAN is usually too narrow, so it needn't be nearer the real one than the gap without."], "structure": {"cell": {"a": 5.661, "c": 10.284}, "sites": [["Pb", "2b", 0, 0, 0], ["U", "2c", "1/3", "2/3", 0.25], ["Hf", "2d", "2/3", "1/3", 0.25], ["O", "12i", -0.0001, 0.3734, 0.6447]], "relaxed_in": "r²SCAN", "before_relaxation": {"source": "a calculated one from the Alexandria database", "space_group": "P-31c", "cell": {"a": 5.686, "c": 10.46}, "sites": [["Pb", "2b", 0, 0, 0], ["U", "2c", "1/3", "2/3", 0.25], ["Hf", "2d", "2/3", "1/3", 0.25], ["O", "12i", 0.0003, 0.3738, 0.6458]]}}, "values": {"formation_energy_eV_per_atom": -2.966, "energy_above_hull_meV_per_atom": 82, "cohesive_energy_eV_per_atom": 6.49, "band_gap_eV": 1.74, "gap_is_direct": true, "least_direct_gap_eV": 1.74, "density_g_per_cm3": 8.38, "volume_Å3_per_atom": 15.85, "magnetic_order": "none", "formation_energy_with_spin_orbit_eV_per_atom": -2.953, "band_gap_with_spin_orbit_eV": 1.62, "least_direct_gap_with_spin_orbit_eV": 1.62, "dimensions_of_bonding": 3, "is_polar": false, "nearest_neighbours_Å": {"Hf–O": 2.09, "U–O": 2.09, "Pb–O": 2.59}, "neighbours": {"Pb": "6 O at 2.59 Å [PbO₆ octahedron]", "U": "6 O at 2.09 Å [UO₆ octahedron, angles 77 to 95°]", "Hf": "6 O at 2.09 Å [HfO₆ octahedron, angles 77 to 96°]", "O": "1 U at 2.09 Å, 1 Hf at 2.09 Å and 1 Pb at 2.59 Å"}, "shortest_distances_of_other_pairs_Å": {"U–Hf": 3.27}, "lowest_mixture_of_other_formulas": [{"formula": "PbUO4", "space_group": "Pbcm", "share_of_atoms": 0.667, "formation_energy_eV_per_atom": -2.671, "structure_is_from": "the Materials Project"}, {"formula": "HfO2", "space_group": "P2_1/c", "share_of_atoms": 0.333, "formation_energy_eV_per_atom": -3.802, "structure_is_from": "the Materials Project"}], "energy_above_that_mixture_meV_per_atom": 82}, "notes_on_the_results": {"notes": ["Through its 6 O, Pb shares corners with 6 U and 6 Hf. Through its 6 O, U shares edges with 3 Hf, and corners with 6 Pb. Through its 6 O, Hf shares edges with 3 U, and corners with 6 Pb.", "The formation energy is relative to fcc Pb, α-U, hcp Hf and O₂ molecules.", "No moments survive from a start with parallel spins.", "The band gap is direct, at Γ."]}, "run_times": {"relaxation_and_ground_state": ["The learned potential PET-OMat, first guess at the structure, which DFT may not use (18 atoms): 7 s on 4 vCPUs (AMD EPYC).", "r²SCAN single point, 2 runs (18 atoms): 10 s (32 k-points) and 25 s (48 k-points, spin-polarised) on 4 vCPUs (Intel Xeon).", "r²SCAN relaxation (18 atoms, 48 k-points, 9 steps): 1.8 min on 4 vCPUs (Intel Xeon).", "r²SCAN relaxation (18 atoms, 196 k-points, 2 steps): 29 s on 16 vCPUs (Intel Xeon).", "r²SCAN single point with band energies, 2 runs (18 atoms, 48 k-points): 17 s (bands at 3 k-points) and 31 s (bands at 35 k-points) on 4 vCPUs (Intel Xeon).", "r²SCAN+SOC single point with band energies, 2 runs (18 atoms, 32 k-points): 12 s (with a search for the band edges over many further k-points) and 14 s (bands at 7 k-points) on 16 vCPUs (Intel Xeon).", "Together these used 28 vCPU-minutes."]}}